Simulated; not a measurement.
{"series": "Ga vacancy at the dislocations of GaN", "what_changes": "the dislocation", "about": "These values are gathered from the members' own records, and the series may have further members that aren't given here. A pair of members is compared in the methods that have both. The methods disagree on it if two put it in opposite orders, each by more than any stated margin, and it's otherwise too close to tell if one is within that margin. Signs are counted likewise. A percentage is null where the mean size is within the margin. Agreement between methods doesn't show that they're right.", "quantities": [{"quantity": "the binding energy at the best place found, with the Fermi level at mid-gap unless a note says otherwise, in eV (positive for attraction)", "methods_and_checks": ["Plane-wave PAW DFT, on periodic arrays of dislocations 1 to 4 nm apart. r²SCAN relaxed the structures, and the other methods are single points. This kind of calculation missed its small check against measurements. In Si, r²SCAN binds neutral O 44% and neutral B 90% more strongly than measured, and neutral Au 53% more weakly, though measurements average over sites. A weaker check of sites, mostly against images of nitride alloys, passed with 9 of 10: in eight cases in GaN, AlN and diamond (four from one experiment) r²SCAN puts the solute on the observed side of the core, as its size alone would, and in GaN it picks the dislocation that gathers more Al, but not the one that gathers more Mg. Binding energies in other hosts, and the charge levels, are unchecked."], "members": [{"member": "perfect basal screw dislocation (shuffle set)", "note": "Its charge is 0 at the core and −1 in the perfect crystal. Its record lists doubts.", "r²SCAN": 2.99, "HSE06": 3.59, "dielectric-dependent r²SCAN hybrid": 3.49}, {"member": "threading edge (a-type) dislocation (5/7 ring)", "note": "Its charge is +1 at the core and −1 in the perfect crystal. Its Fermi level is 51% of the way up the gap.", "r²SCAN": 5.15, "HSE06": 5.71, "dielectric-dependent r²SCAN hybrid": 5.22}, {"member": "threading edge (a-type) dislocation (8 ring)", "note": "Its charge is 0 at the core and −1 in the perfect crystal. Its record lists doubts.", "r²SCAN": 5.76, "HSE06": 6.42, "dielectric-dependent r²SCAN hybrid": 5.98}, {"member": "threading screw (c-type) dislocation", "note": "Its charge is +1 at the core and −1 in the perfect crystal.", "r²SCAN": 6.14, "HSE06": 6.86, "dielectric-dependent r²SCAN hybrid": 6.44}, {"member": "threading mixed (a+c) dislocation", "note": "Its charge is +1 at the core and −1 in the perfect crystal. Its record lists doubts.", "r²SCAN": 5.09, "HSE06": 5.89, "dielectric-dependent r²SCAN hybrid": 5.3}], "agreement": {"margin": 0.03, "all methods": {"on_each_member's_sign": {"agree": 5, "disagree": 0}, "on_each_pair's_order": {"agree": 9, "disagree": 1}}, "HSE06 against r²SCAN": {"on_each_member's_sign": {"agree": 5, "disagree": 0}, "on_each_pair's_order": {"agree": 9, "disagree": 1}, "mean_difference": 0.668, "mean_absolute_difference_as_percent_of_the_mean_size": 13.3, "mean_absolute_difference_in_changes_between_members_as_percent_of_their_mean_size": 8.6}, "dielectric-dependent r²SCAN hybrid against r²SCAN": {"on_each_member's_sign": {"agree": 5, "disagree": 0}, "on_each_pair's_order": {"agree": 9, "disagree": 1}, "mean_difference": 0.26, "mean_absolute_difference_as_percent_of_the_mean_size": 5.2, "mean_absolute_difference_in_changes_between_members_as_percent_of_their_mean_size": 13.6}}}]}